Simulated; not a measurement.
{"formula": "Na4CdTeO6", "space_group": "C2", "property": "electric field gradients and quadrupole couplings", "method": {"name": "r²SCAN", "program": "dft", "known_error": "In our tests on 74 crystals, 83 quadrupole couplings of various elements lay typically 10% from the measured ones, and within 25% four times in five, though small ones can be far off."}, "notes": ["The gradients are for atoms at rest. Vzz is the tensor's principal value of largest size. A coupling is the size of eQVzz/h, for the isotope's tabulated quadrupole moment Q (Stone, IAEA, INDC(NDS)-0833, 2021). A site's number counts its element's sites in the structure's order.", "Spin–orbit coupling is left out, which can move the gradients at and beside Te. In our tests it moved some heavy elements' by next to nothing, and Bi's in Bi₂Se₃ by over half.", "The remaining notes are on the crystal's structure and ground state.", "The gap in r²SCAN is typically 20 to 30% too narrow, by our tests."], "caution": "Some of these results are doubtful; see the notes after them.", "structure": {"cell": {"a": 5.687, "b": 9.76, "c": 5.693, "beta": 110.36}, "sites": [["Na", "2a", 0, 0, 0], ["Na", "2a", 0, 0.3248, 0], ["Na", "2a", 0, 0.664, 0], ["Na", "2b", 0, 0.1632, 0.5], ["Cd", "2b", 0, 0.8305, 0.5], ["Te", "2b", 0, 0.496, 0.5], ["O", "4c", 0.2079, 0.6402, 0.715], ["O", "4c", 0.2105, 0.4934, 0.294], ["O", "4c", 0.2177, 0.3562, 0.7159]], "relaxed_in": "r²SCAN", "starting_structure": "a guess, made by putting other elements into another crystal's structure, and relaxing or resizing it with learned potentials"}, "values": {"sites": {"Na1": {"Vzz_1e21_V_per_m2": 2.26, "asymmetry": 0.97, "isotope": "23Na", "quadrupole_coupling_size_MHz": 5.68, "highest_NQR_line_MHz": 3.26}, "Na2": {"Vzz_1e21_V_per_m2": -1.1, "asymmetry": 0.31, "Vzz_axis": "at 63° to its shortest bond (to O)", "isotope": "23Na", "quadrupole_coupling_size_MHz": 2.76, "highest_NQR_line_MHz": 1.4}, "Na3": {"Vzz_1e21_V_per_m2": -1.5, "asymmetry": 0.2, "Vzz_axis": "at 15° to its shortest bond (to O)", "isotope": "23Na", "quadrupole_coupling_size_MHz": 3.77, "highest_NQR_line_MHz": 1.9}, "Na4": {"Vzz_1e21_V_per_m2": 1.09, "asymmetry": 0.24, "Vzz_axis": "at 67° to its shortest bond (to O)", "isotope": "23Na", "quadrupole_coupling_size_MHz": 2.74, "highest_NQR_line_MHz": 1.39}, "Cd": {"Vzz_1e21_V_per_m2": 7.98, "asymmetry": 0.22}, "Te": {"Vzz_1e21_V_per_m2": -2.65, "asymmetry": 0.01}, "O1": {"Vzz_1e21_V_per_m2": 10.9, "asymmetry": 0.38, "isotope": "17O", "quadrupole_coupling_size_MHz": 6.77, "highest_NQR_line_MHz": 1.97}, "O2": {"Vzz_1e21_V_per_m2": 11.3, "asymmetry": 0.39, "isotope": "17O", "quadrupole_coupling_size_MHz": 7.02, "highest_NQR_line_MHz": 2.05}, "O3": {"Vzz_1e21_V_per_m2": 11.1, "asymmetry": 0.35, "isotope": "17O", "quadrupole_coupling_size_MHz": 6.86, "highest_NQR_line_MHz": 2.01}}}, "ground_state": {"method": "r²SCAN", "program": "dft", "energy_above_hull_meV_per_atom": 0, "magnetic_order": "none"}, "notes_on_the_results": {"notes": ["Where the asymmetry is near 1, Vzz's sign and axis say little."]}, "run_times": {"this_property": ["r²SCAN single point with electric field gradients (12 atoms, 256 k-points): 35 s on 4 vCPUs (Intel Xeon)."]}}